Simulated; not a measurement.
{"formula": "Ag4FeF8", "space_group": "C2/m", "property": "magnetic ground state among collinear orders", "method": {"name": "r²SCAN+U (U = 2.5 eV on Fe)", "program": "dft", "known_error": "On oxides and halides with a U in our tests, it told rightly whether a magnet has a net moment or is an antiferromagnet in 158 of 184, missed measured ordered moments by 0.3 μB on average, and gave an order to 10 of 11 that really have none. Its competing phases and elements may have used any of our builds. Put on one zero, their energies agreed within 0.13 meV per atom in nine of ten, but about one magnetic run in fifty ended in another state."}, "notes": ["The moments are spins alone, and a site's is that within a sphere whose radius is about 0.4 of its atom's shortest bond.", "A label such as Ag1 counts that element's sites, in the structure's order.", "The polarisation is averaged over about 0.1 eV."], "caution": "Some of these results are doubtful; see the notes after them.", "structure": {"cell": {"a": 11.165, "b": 7.094, "c": 6.591, "beta": 124.68}, "sites": [["Ag", "4e", 0.25, 0.25, 0], ["Ag", "4f", 0.25, 0.25, 0.5], ["Fe", "2a", 0, 0, 0], ["F", "4i", 0.2145, 0, 0.2093], ["F", "4i", 0.2551, 0, 0.709], ["F", "8j", 0.0032, 0.1937, 0.7973]], "relaxed_in": "r²SCAN+U (U = 2.5 eV on Fe)", "starting_structure": "a calculated one from the Alexandria database"}, "values": {"magnetic_order": "ferromagnetic", "kind_of_order_is_decided_in_this_method": false, "net_moment_μB_per_formula_unit": 4.0, "magnetisation_T": 0.22, "site_moments_μB": {"Ag1": -0.08, "Ag2": -0.24, "Fe": 4.06, "F1": 0.06, "F2": -0.11, "F3": 0.07}, "spin_polarisation_at_fermi_level_percent": 92, "whole_band_gap_of_the_insulating_spin_eV": 1.89, "list_of_orders": [{"order": "parallel spins with the moments on Ag reversed", "energy_meV_per_magnetic_atom": -3.2}, {"order": "parallel spins", "energy_meV_per_magnetic_atom": 0}, {"order": "spins opposed in all of the Fe–Fe pairs at 6.59 Å and all at 6.61 Å", "energy_meV_per_magnetic_atom": 4.1}, {"order": "spins opposed in all of the Fe–Fe pairs at 6.59 Å and none at 6.61 Å", "energy_meV_per_magnetic_atom": 7.3}]}, "ground_state": {"method": "r²SCAN+U", "program": "dft", "energy_above_hull_meV_per_atom": 81}, "notes_on_the_results": {"notes": ["By their coarse meshes of k-points, the list's energies can be several meV off.", "The magnetic order is undecided, since the lowest states are too close to rank with confidence. One of them has a net moment of 6.0 μB per formula unit, and the values are for another.", "This is the lowest state found from 12 collinear starts. The list's distances and energies, per Fe, are from rougher runs with fewer k-points, on the structure relaxed from parallel spins. With the full k-points, and relaxed only where that promised a gain, the best other state lies 3.4 meV per Fe higher. The list leaves out further states, from +25 up.", "The electrons with a U may settle in several states, and this is the lowest that a search found in this cell.", "The ground state's Fermi level lies about 0.5 eV below a gap of about 1.3 eV, with 1 hole between them for every 13 atoms. It is a half-metal, with its gap in the minority spin. The polarisation's average reaches an edge of that gap, so the polarisation isn't a half-metal's 100% in the other spin, and the crystal may only be near one.", "The crystal comes out as a metal with its U, which suits insulators: a U favours moments, and an order of charges or orbitals that would open a gap can be missed."]}}